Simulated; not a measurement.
{"series": "Ions by the loss of H from SbHFₙ, in the gas", "what_changes": "the number of F ligands, n", "about": "These values are gathered from the members' own records, and the series may have further members that aren't given here. A pair of members is compared in the methods that have both. The methods disagree on it if two put it in opposite orders, each by more than any stated margin, and it's otherwise too close to tell if one is within that margin. Signs are counted likewise. A percentage is null where the mean size is within the margin. Agreement between methods doesn't show that they're right.", "quantities": [{"quantity": "the threshold at 0 K of dissociative attachment, with the electron on what is lost, in eV", "methods_and_checks": ["A threshold is the least energy that an electron has to bring for the parts at rest, with no barrier or resonance calculated, and a negative one means that the step gives out energy. Single points in PySCF, in a triple-zeta basis with diffuse functions (quadruple zeta for CCSD(T)), on ωB97X-D3(BJ) structures, with a shared spin–orbit shift and, unless the value is vertical, zero-point energy. A member may never have been made. Each ion has the lowest form that any start reached. Other isomers weren't searched for, and may lie lower. Thresholds of attachment aren't checked against measurements."], "members": [{"member": "e⁻ + SbH → Sb + H⁻", "ωB97M-V": 1.76, "PBE0-D3(BJ)": 1.88, "r²SCAN-D4": 1.85, "B2GP-PLYP-D3(BJ)": 1.9, "CCSD(T)": 1.69}, {"member": "e⁻ + SbHF → SbF + H⁻", "ωB97M-V": 1.8, "PBE0-D3(BJ)": 1.91, "r²SCAN-D4": 1.85, "B2GP-PLYP-D3(BJ)": 1.96, "CCSD(T)": 1.8}, {"member": "e⁻ + SbHF2 → SbF2 + H⁻", "ωB97M-V": 1.9, "PBE0-D3(BJ)": 2.01, "r²SCAN-D4": 1.95, "B2GP-PLYP-D3(BJ)": 2.1, "CCSD(T)": 2.0}], "agreement": {"margin": 0.05, "all methods": {"on_each_member's_sign": {"agree": 3, "disagree": 0}, "on_each_pair's_order": {"agree": 2, "disagree": 0, "too_close_to_tell": 1}}, "PBE0-D3(BJ) against ωB97M-V": {"on_each_member's_sign": {"agree": 3, "disagree": 0}, "on_each_pair's_order": {"agree": 2, "disagree": 0, "too_close_to_tell": 1}, "mean_difference": 0.113, "mean_absolute_difference_as_percent_of_the_mean_size": 6.2, "mean_absolute_difference_in_changes_between_members_as_percent_of_their_mean_size": 7.1}, "r²SCAN-D4 against ωB97M-V": {"on_each_member's_sign": {"agree": 3, "disagree": 0}, "on_each_pair's_order": {"agree": 2, "disagree": 0, "too_close_to_tell": 1}, "mean_difference": 0.0633, "mean_absolute_difference_as_percent_of_the_mean_size": 3.5, "mean_absolute_difference_in_changes_between_members_as_percent_of_their_mean_size": 28.6}, "B2GP-PLYP-D3(BJ) against ωB97M-V": {"on_each_member's_sign": {"agree": 3, "disagree": 0}, "on_each_pair's_order": {"agree": 2, "disagree": 0, "too_close_to_tell": 1}, "mean_difference": 0.167, "mean_absolute_difference_as_percent_of_the_mean_size": 9.2, "mean_absolute_difference_in_changes_between_members_as_percent_of_their_mean_size": 42.9}, "CCSD(T) against ωB97M-V": {"on_each_member's_sign": {"agree": 3, "disagree": 0}, "on_each_pair's_order": {"agree": 2, "disagree": 0, "too_close_to_tell": 1}, "mean_difference": 0.01, "mean_absolute_difference_as_percent_of_the_mean_size": 3.1, "mean_absolute_difference_in_changes_between_members_as_percent_of_their_mean_size": 121.4}}}, {"quantity": "the threshold at 0 K of dissociative ionisation, in eV", "methods_and_checks": ["A threshold is the least energy that an electron has to bring for the parts at rest, with no barrier or resonance calculated, and a negative one means that the step gives out energy. Single points in PySCF, in a triple-zeta basis with diffuse functions (quadruple zeta for CCSD(T)), on ωB97X-D3(BJ) structures, with a shared spin–orbit shift and, unless the value is vertical, zero-point energy. A member may never have been made. Each ion has the lowest form that any start reached. Other isomers weren't searched for, and may lie lower. The check that follows covers only the members that are marked as within it. On 16 measured thresholds of dissociative ionisation (of halomethanes, three hydrides and three carbonyls), ωB97M-V is off by a mean of 0.25 eV (2.1%), which passes the limit of 3% that was set beforehand, as do its trends."], "members": [{"member": "e⁻ + SbH → Sb⁺ + H + 2 e⁻", "note": "One determinant may give only part of the spin–orbit lowering of the free Sb⁺, so thresholds that produce it may be too high.", "ωB97M-V": 11.1, "PBE0-D3(BJ)": 11.2, "r²SCAN-D4": 11.4, "B2GP-PLYP-D3(BJ)": 11.02, "CCSD(T)": 11.12}, {"member": "e⁻ + SbHF → SbF⁺ + H + 2 e⁻", "ωB97M-V": 11.13, "PBE0-D3(BJ)": 11.16, "r²SCAN-D4": 11.27, "B2GP-PLYP-D3(BJ)": 11.04, "CCSD(T)": 11.12}, {"member": "e⁻ + SbHF2 → SbF2⁺ + H + 2 e⁻", "ωB97M-V": 11.32, "PBE0-D3(BJ)": 11.3, "r²SCAN-D4": 11.33, "B2GP-PLYP-D3(BJ)": 11.23, "CCSD(T)": 11.31}], "agreement": {"margin": 0.05, "all methods": {"on_each_member's_sign": {"agree": 3, "disagree": 0}, "on_each_pair's_order": {"agree": 1, "disagree": 1, "too_close_to_tell": 1}}, "PBE0-D3(BJ) against ωB97M-V": {"on_each_member's_sign": {"agree": 3, "disagree": 0}, "on_each_pair's_order": {"agree": 2, "disagree": 0, "too_close_to_tell": 1}, "mean_difference": 0.0367, "mean_absolute_difference_as_percent_of_the_mean_size": 0.4, "mean_absolute_difference_in_changes_between_members_as_percent_of_their_mean_size": 54.5}, "r²SCAN-D4 against ωB97M-V": {"on_each_member's_sign": {"agree": 3, "disagree": 0}, "on_each_pair's_order": {"agree": 1, "disagree": 1, "too_close_to_tell": 1}, "mean_difference": 0.15, "mean_absolute_difference_as_percent_of_the_mean_size": 1.3, "mean_absolute_difference_in_changes_between_members_as_percent_of_their_mean_size": 131.8}, "B2GP-PLYP-D3(BJ) against ωB97M-V": {"on_each_member's_sign": {"agree": 3, "disagree": 0}, "on_each_pair's_order": {"agree": 2, "disagree": 0, "too_close_to_tell": 1}, "mean_difference": -0.0867, "mean_absolute_difference_as_percent_of_the_mean_size": 0.8, "mean_absolute_difference_in_changes_between_members_as_percent_of_their_mean_size": 4.5}, "CCSD(T) against ωB97M-V": {"on_each_member's_sign": {"agree": 3, "disagree": 0}, "on_each_pair's_order": {"agree": 2, "disagree": 0, "too_close_to_tell": 1}, "mean_difference": 0.0, "mean_absolute_difference_as_percent_of_the_mean_size": 0.1, "mean_absolute_difference_in_changes_between_members_as_percent_of_their_mean_size": 13.6}}}, {"quantity": "the threshold at 0 K of dissociative attachment, with the electron on what remains, in eV", "methods_and_checks": ["A threshold is the least energy that an electron has to bring for the parts at rest, with no barrier or resonance calculated, and a negative one means that the step gives out energy. Single points in PySCF, in a triple-zeta basis with diffuse functions (quadruple zeta for CCSD(T)), on ωB97X-D3(BJ) structures, with a shared spin–orbit shift and, unless the value is vertical, zero-point energy. A member may never have been made. Each ion has the lowest form that any start reached. Other isomers weren't searched for, and may lie lower. Thresholds of attachment aren't checked against measurements."], "members": [{"member": "e⁻ + SbH → Sb⁻ + H", "ωB97M-V": 1.45, "PBE0-D3(BJ)": 1.41, "r²SCAN-D4": 1.45, "B2GP-PLYP-D3(BJ)": 1.44, "CCSD(T)": 1.43}, {"member": "e⁻ + SbHF → SbF⁻ + H", "ωB97M-V": 1.25, "PBE0-D3(BJ)": 1.22, "r²SCAN-D4": 1.3, "B2GP-PLYP-D3(BJ)": 1.25, "CCSD(T)": 1.26}, {"member": "e⁻ + SbHF2 → SbF2⁻ + H", "ωB97M-V": 1.26, "PBE0-D3(BJ)": 1.26, "r²SCAN-D4": 1.36, "B2GP-PLYP-D3(BJ)": 1.27, "CCSD(T)": 1.32}], "agreement": {"margin": 0.05, "all methods": {"on_each_member's_sign": {"agree": 3, "disagree": 0}, "on_each_pair's_order": {"agree": 2, "disagree": 0, "too_close_to_tell": 1}}, "PBE0-D3(BJ) against ωB97M-V": {"on_each_member's_sign": {"agree": 3, "disagree": 0}, "on_each_pair's_order": {"agree": 2, "disagree": 0, "too_close_to_tell": 1}, "mean_difference": -0.0233, "mean_absolute_difference_as_percent_of_the_mean_size": 1.8, "mean_absolute_difference_in_changes_between_members_as_percent_of_their_mean_size": 20.0}, "r²SCAN-D4 against ωB97M-V": {"on_each_member's_sign": {"agree": 3, "disagree": 0}, "on_each_pair's_order": {"agree": 2, "disagree": 0, "too_close_to_tell": 1}, "mean_difference": 0.05, "mean_absolute_difference_as_percent_of_the_mean_size": 3.8, "mean_absolute_difference_in_changes_between_members_as_percent_of_their_mean_size": 50.0}, "B2GP-PLYP-D3(BJ) against ωB97M-V": {"on_each_member's_sign": {"agree": 3, "disagree": 0}, "on_each_pair's_order": {"agree": 2, "disagree": 0, "too_close_to_tell": 1}, "mean_difference": 0.0, "mean_absolute_difference_as_percent_of_the_mean_size": 0.5, "mean_absolute_difference_in_changes_between_members_as_percent_of_their_mean_size": 10.0}, "CCSD(T) against ωB97M-V": {"on_each_member's_sign": {"agree": 3, "disagree": 0}, "on_each_pair's_order": {"agree": 2, "disagree": 0, "too_close_to_tell": 1}, "mean_difference": 0.0167, "mean_absolute_difference_as_percent_of_the_mean_size": 2.3, "mean_absolute_difference_in_changes_between_members_as_percent_of_their_mean_size": 40.0}}}]}